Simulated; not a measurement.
{"formula": "Sr3Y2Ge3O12", "space_group": "Ia-3d", "property": "electronic permittivity and Born charges", "method": {"name": "HSE06 perturbation theory, with the ions held, on the structure from r²SCAN", "program": "dft", "known_error": "In our tests of HSE06 on 19 crystals without moments, the electronic permittivity was typically 2% from the measured one, and at worst 35% too low."}, "notes": ["The indices and the reflectance, at normal incidence, hold well below the gap and above the vibrations, and the polarisability is by Clausius and Mossotti's relation.", "Tensors have x along a and y in the plane of a and b, and a Born tensor is that of the atom at its site's listed position, with a row for each direction of the field.", "The structure's stability wasn't tested in HSE06.", "The remaining notes are on the crystal's structure and ground state.", "The gap in r²SCAN is typically 20 to 30% too narrow, by our tests."], "values": {"electronic_permittivity": 3.22, "refractive_index": 1.79, "principal_refractive_indices": [1.794, 1.794, 1.794], "birefringence": 0.0, "reflectance_below_the_gap": 0.081, "electronic_polarisability_Å3_per_formula_unit": 28.6, "electronic_permittivity_tensor": [[3.22, 0, 0], [0, 3.22, 0], [0, 0, 3.22]], "born_charges_e": [{"site": "Sr", "mean": 2.47, "tensor": [[2.72, 0, 0], [0, 2.34, 0.24], [0, 0.24, 2.34]]}, {"site": "Y", "mean": 3.88, "tensor": [[3.88, -0.42, -0.15], [-0.15, 3.88, -0.42], [-0.42, -0.15, 3.88]]}, {"site": "Ge", "mean": 3.3, "tensor": [[3.59, 0, 0], [0, 3.16, -0.22], [0, 0.22, 3.16]]}, {"site": "O", "mean": -2.09, "tensor": [[-2.01, 0.07, -0.5], [0.16, -1.68, 0.12], [-0.54, 0.14, -2.58]]}]}, "structure": {"cell": {"a": 13.113}, "sites": [["Sr", "24c", 0.125, 0, 0.25], ["Y", "16a", 0, 0, 0], ["Ge", "24d", 0.375, 0, 0.25], ["O", "96h", 0.0395, 0.0518, 0.659]], "relaxed_in": "r²SCAN", "starting_structure": "a calculated one from the Materials Project"}, "ground_state": {"method": "r²SCAN", "program": "dft", "energy_above_hull_meV_per_atom": 0, "magnetic_order": "none"}, "run_times": {"this_property": ["HSE06 single point (80 atoms, 2×2×2 k-mesh): 1.9 min on 16 vCPUs (Intel Xeon).", "HSE06 DFPT permittivity and Born charges with their ground state (80 atoms, 2×2×2 k-mesh, further k-points of its own for the field's response): 4.1 min on 32 vCPUs (Intel Xeon).", "Together these used 2.7 vCPU-hours."]}}